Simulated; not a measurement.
{"material": "In₀.₁₈₇₅Al₀.₆₂₅Ga₀.₁₈₇₅N/In₀.₁₈₇₅Al₀.₈₁₂₅N on GaN(0001)", "family": "junctions of wurtzite nitrides and oxides", "design": {"substrate": "GaN", "face": "0001", "first": "In0.1875Al0.625Ga0.1875N", "second": "In0.1875Al0.8125N"}, "junction": "In₀.₁₈₇₅Al₀.₆₂₅Ga₀.₁₈₇₅N/In₀.₁₈₇₅Al₀.₈₁₂₅N on GaN(0001)", "substrate": "GaN", "face": "0001", "method": "VASP 6.6.1, with our DFT code for larger cells. Each layer is strained to the substrate's lattice and relaxed in r²SCAN+rVV10. Its band edges are HSE06's, plus the shift that spin–orbit coupling gives the valence edge in r²SCAN. A superlattice of the two, relaxed in r²SCAN, lines them up. An alloy's conduction edge is the centre of its lowest unfolded valley. For both layers, our DFT code then relaxed the small cell and several random ones of 256 atoms in r²SCAN+rVV10, under the same strain, and calculated their levels in HSE06. The random cells' mean edges take the place of the small cell's. They are lined up with that cell by the mean potential at their atoms. The two programs' energies are matched at the small cell's highest filled and lowest empty levels, and our DFT code's unfolded weights are scaled to match VASP's in the small cell. The superlattice, the spin–orbit shift and the structures that are shown are the small cell's.", "check_against_measurements": {"summary": "Against ten measured wurtzite junctions, all with GaN or ZnO as one side, changes in the barrier for holes were worse than predicting none. That comes from ScAlN on GaN, which missed a second-hand value (Jin et al., 2020, as quoted by Lonergan et al., 2026) by 0.79 eV. Our DFT code gives the same barrier within 0.01, and the cause is unchecked. Scandium was left out of these rules after that was seen. The other nine missed by 0.07 on average, where their measured barriers average only 0.11 and none is over 0.25, so they miss the bar too. Of four barriers for electrons, two came out at about half the measured value, and one at over twice it. Larger barriers are unchecked, and the gaps weren't scored.", "properties": {"barrier for electrons": {"bar": "missed, with only four measured junctions against the six needed, which were 0.18 eV off on barriers that average 0.33", "least_change_taken_as_resolved": "0.35 eV"}, "barrier for holes": {"bar": "missed, with an error in a change of 0.25 eV, or 0.09 without one junction with scandium, where predicting no change has 0.17 and the bar is half of that", "least_change_taken_as_resolved": "0.35 eV"}}, "failed": {"barrier for holes, counting one junction with scandium, which was then left out of the family": "an error in a change of 0.25 eV, against a bar of 0.09 and 0.17 for predicting no change"}}, "limits": "The atoms are at rest and the interfaces abrupt. Each layer is taken as coherent and uniform, whether or not it could be grown so. This method's gaps are mostly too small, by up to about 0.3 eV in cubic III–V compounds, 0.5 in cubic II–VI ones and 0.9 in ZnO, so it can close a narrow gap that is really open. On this polar face the layers' polarisation gives them fields. The barriers are the steps at the interfaces, without those. In the second layer, the small cell lines indium up in a chain, which tends to lift and split its top valence levels. That is why the edges are from larger cells. The splitting and the structures that are shown, the superlattice's too, have the chain, and aren't the random alloy's. The random cells' standard errors are only from the scatter between them, and their edges aren't known to have converged with their size. In both layers, the highest level of some random cells is a tail state with little of Γ's weight, and their band itself lies lower. The line-up is the mean over two cuts of the alloy's cell, of which the first is shown. The check against measurements was made without the larger cells, so it doesn't test that step.", "definition": "A barrier is the step in energy that a carrier meets in passing from the first layer into the second, as the mean of the superlattice's two interfaces. For electrons it is the second layer's conduction edge less the first's, and for holes the first layer's valence edge less the second's.", "barriers_eV": {"HSE06": {"electrons": 0.215, "holes": 0.106}, "HSE06 with spin–orbit coupling": {"electrons": 0.215, "holes": 0.111}}, "alignment_as_calculated": "of type I, with both carriers in the first layer, though its smaller barrier is near enough to zero for the method's error to change the type", "fields_along_0001_in_the_superlattices_layers_MV_per_cm": [-0.6, 1.6], "first_layer": {"material": "In0.1875Al0.625Ga0.1875N", "cell": "one special quasirandom structure of 32 atoms, and 12 random cells of 256 for its edges", "unstrained_a_by_Vegards_law_A": 3.199, "mean_strain_in_plane_percent": -0.53, "strain_along_growth_axis_percent": 0.56, "mean_tensile_stress_in_plane_GPa": -2.1, "mean_bond_lengths_A": {"Al–N": 1.906, "Ga–N": 1.951, "In–N": 2.095}, "band_gap_eV": {"HSE06": 3.583, "HSE06 with spin–orbit coupling": 3.581}, "standard_errors_of_the_random_cells_mean_eV": {"valence_edge": 0.015, "conduction_edge": 0.005, "gap": 0.019}, "small_cells_HSE06_valleys_above_its_own_conduction_edge_eV": {"Γ": [0.0], "U": [1.85, 1.79, 1.8], "K": [2.31], "M": [2.69, 2.71, 2.66]}, "small_cells_r2SCAN_splitting_of_top_two_valence_bands_by_strain_and_its_low_symmetry_eV": 0.044, "small_cells_own_highest_level_above_the_valence_edge_eV": -0.003, "structure_before_relaxing": {"cell_A": [[6.364, 0.0, 0.0], [-3.182, 5.511, 0.0], [0.0, 0.0, 10.331]], "symbols": ["In", "N", "Ga", "N", "Al", "N", "Al", "N", "Ga", "N", "In", "N", "Al", "N", "Al", "N", "Al", "N", "Al", "N", "Al", "N", "In", "N", "Al", "N", "Al", "N", "Al", "N", "Ga", "N"], "positions_A": [[0.0, 1.837, 1.291], [0.0, 1.837, 3.228], [1.591, 0.919, 3.874], [1.591, 0.919, 0.646], [0.0, 1.837, 6.457], [0.0, 1.837, 8.394], [1.591, 0.919, 9.04], [1.591, 0.919, 5.811], [-1.591, 4.593, 1.291], [-1.591, 4.593, 3.228], [0.0, 3.674, 3.874], [0.0, 3.674, 0.646], [-1.591, 4.593, 6.457], [-1.591, 4.593, 8.394], [0.0, 3.674, 9.04], [0.0, 3.674, 5.811], [3.182, 1.837, 1.291], [3.182, 1.837, 3.228], [4.773, 0.919, 3.874], [4.773, 0.919, 0.646], [3.182, 1.837, 6.457], [3.182, 1.837, 8.394], [4.773, 0.919, 9.04], [4.773, 0.919, 5.811], [1.591, 4.593, 1.291], [1.591, 4.593, 3.228], [3.182, 3.674, 3.874], [3.182, 3.674, 0.646], [1.591, 4.593, 6.457], [1.591, 4.593, 8.394], [3.182, 3.674, 9.04], [3.182, 3.674, 5.811]]}, "structure_after_relaxing": {"cell_A": [[6.364, 0.0, 0.0], [-3.182, 5.511, 0.0], [0.0, 0.0, 10.356]], "symbols": ["In", "N", "Ga", "N", "Al", "N", "Al", "N", "Ga", "N", "In", "N", "Al", "N", "Al", "N", "Al", "N", "Al", "N", "Al", "N", "In", "N", "Al", "N", "Al", "N", "Al", "N", "Ga", "N"], "positions_A": [[0.042, 1.847, 1.301], [-0.034, 1.714, 3.404], [1.595, 0.897, 3.937], [1.748, 0.907, 0.526], [0.007, 1.821, 6.484], [0.117, 1.892, 8.384], [1.614, 0.928, 8.987], [1.592, 0.892, 5.898], [-1.584, 4.615, 1.213], [-1.727, 4.636, 3.168], [-0.018, 3.715, 3.945], [0.056, 3.811, 0.542], [-1.615, 4.586, 6.515], [-1.576, 4.608, 8.42], [0.018, 3.683, 8.979], [-0.016, 3.675, 6.053], [3.175, 1.836, 1.329], [3.202, 1.856, 3.268], [4.759, 0.895, 3.916], [4.649, 0.858, 0.792], [3.168, 1.848, 6.414], [3.058, 1.886, 8.284], [4.743, 0.915, 9.043], [4.762, 0.901, 5.858], [1.6, 4.597, 1.298], [1.705, 4.654, 3.2], [3.175, 3.687, 3.865], [3.146, 3.643, 0.673], [1.608, 4.572, 6.466], [1.585, 4.468, 8.328], [3.17, 3.657, 9.046], [3.188, 3.68, 5.795]]}}, "second_layer": {"material": "In0.1875Al0.8125N", "cell": "one special quasirandom structure of 32 atoms, and 12 random cells of 256 for its edges", "unstrained_a_by_Vegards_law_A": 3.184, "mean_strain_in_plane_percent": -0.06, "strain_along_growth_axis_percent": 0.4, "mean_tensile_stress_in_plane_GPa": 0.3, "mean_bond_lengths_A": {"Al–N": 1.908, "In–N": 2.101}, "band_gap_eV": {"HSE06": 3.904, "HSE06 with spin–orbit coupling": 3.908}, "standard_errors_of_the_random_cells_mean_eV": {"valence_edge": 0.02, "conduction_edge": 0.005, "gap": 0.024}, "small_cells_HSE06_valleys_above_its_own_conduction_edge_eV": {"Γ": [0.0], "U": [1.66, 1.71, 1.66], "K": [2.11], "M": [2.46, 2.54, 2.46]}, "small_cells_r2SCAN_splitting_of_top_two_valence_bands_by_strain_and_its_low_symmetry_eV": 0.318, "small_cells_own_highest_level_above_the_valence_edge_eV": 0.244, "structure_before_relaxing": {"cell_A": [[6.364, 0.0, 0.0], [-3.182, 5.511, 0.0], [0.0, 0.0, 10.224]], "symbols": ["In", "N", "Al", "N", "Al", "N", "Al", "N", "Al", "N", "Al", "N", "Al", "N", "Al", "N", "In", "N", "Al", "N", "Al", "N", "Al", "N", "Al", "N", "In", "N", "Al", "N", "Al", "N"], "positions_A": [[0.0, 1.837, 1.278], [0.0, 1.837, 3.195], [1.591, 0.919, 3.834], [1.591, 0.919, 0.639], [0.0, 1.837, 6.39], [0.0, 1.837, 8.307], [1.591, 0.919, 8.946], [1.591, 0.919, 5.751], [-1.591, 4.593, 1.278], [-1.591, 4.593, 3.195], [0.0, 3.674, 3.834], [0.0, 3.674, 0.639], [-1.591, 4.593, 6.39], [-1.591, 4.593, 8.307], [0.0, 3.674, 8.946], [0.0, 3.674, 5.751], [3.182, 1.837, 1.278], [3.182, 1.837, 3.195], [4.773, 0.919, 3.834], [4.773, 0.919, 0.639], [3.182, 1.837, 6.39], [3.182, 1.837, 8.307], [4.773, 0.919, 8.946], [4.773, 0.919, 5.751], [1.591, 4.593, 1.278], [1.591, 4.593, 3.195], [3.182, 3.674, 3.834], [3.182, 3.674, 0.639], [1.591, 4.593, 6.39], [1.591, 4.593, 8.307], [3.182, 3.674, 8.946], [3.182, 3.674, 5.751]]}, "structure_after_relaxing": {"cell_A": [[6.364, 0.0, 0.0], [-3.182, 5.511, 0.0], [0.0, 0.0, 10.261]], "symbols": ["In", "N", "Al", "N", "Al", "N", "Al", "N", "Al", "N", "Al", "N", "Al", "N", "Al", "N", "In", "N", "Al", "N", "Al", "N", "Al", "N", "Al", "N", "In", "N", "Al", "N", "Al", "N"], "positions_A": [[-0.0, 1.834, 1.306], [-0.0, 1.836, 3.461], [1.603, 0.891, 3.937], [1.574, 0.777, 0.466], [-0.0, 1.843, 6.389], [-0.0, 1.852, 8.305], [1.583, 0.904, 8.876], [1.594, 0.895, 5.847], [-1.572, 4.61, 1.198], [-1.461, 4.681, 3.131], [0.0, 3.717, 3.866], [0.0, 3.8, 0.558], [-1.576, 4.587, 6.458], [-1.58, 4.581, 8.331], [0.0, 3.685, 8.922], [-0.0, 3.694, 5.791], [3.182, 1.816, 1.251], [3.182, 1.692, 3.383], [4.761, 0.891, 3.937], [4.79, 0.777, 0.466], [3.182, 1.82, 6.452], [3.182, 1.837, 8.354], [4.781, 0.904, 8.876], [4.77, 0.895, 5.847], [1.572, 4.61, 1.198], [1.461, 4.681, 3.131], [3.182, 3.719, 3.877], [3.182, 3.816, 0.589], [1.576, 4.587, 6.458], [1.58, 4.581, 8.331], [3.182, 3.694, 8.915], [3.182, 3.674, 6.004]]}}, "superlattice_before_relaxing": {"cell_A": [[6.364, 0.0, 0.0], [-3.182, 5.511, 0.0], [0.0, 0.0, 30.924]], "symbols": ["In", "N", "Ga", "N", "Al", "N", "Al", "N", "Ga", "N", "In", "N", "Al", "N", "Al", "N", "Al", "N", "Al", "N", "Al", "N", "In", "N", "Al", "N", "Al", "N", "Al", "N", "Ga", "N", "In", "N", "Ga", "N", "Ga", "N", "In", "N", "Al", "N", "Al", "N", "Al", "N", "Al", "N", "In", "N", "Al", "N", "Al", "N", "Al", "N", "Al", "N", "Al", "N", "Al", "N", "Al", "N", "In", "N", "Al", "N", "Al", "N", "Al", "N", "Al", "N", "In", "N", "Al", "N", "Al", "N", "In", "N", "Al", "N", "Al", "N", "Al", "N", "In", "N", "Al", "N", "Al", "N", "In", "N"], "positions_A": [[0.042, 1.847, 1.301], [-0.034, 1.714, 3.404], [1.595, 0.897, 3.937], [1.748, 0.907, 0.526], [0.007, 1.821, 6.484], [0.117, 1.892, 8.384], [1.614, 0.928, 8.987], [1.592, 0.892, 5.898], [-1.584, 4.615, 1.213], [-1.727, 4.636, 3.168], [-0.018, 3.715, 3.945], [0.056, 3.811, 0.542], [-1.615, 4.586, 6.515], [-1.576, 4.608, 8.42], [0.018, 3.683, 8.979], [-0.016, 3.675, 6.053], [3.175, 1.836, 1.329], [3.202, 1.856, 3.268], [4.759, 0.895, 3.916], [4.649, 0.858, 0.792], [3.168, 1.848, 6.414], [3.058, 1.886, 8.284], [4.743, 0.915, 9.043], [4.762, 0.901, 5.858], [1.6, 4.597, 1.298], [1.705, 4.654, 3.2], [3.175, 3.687, 3.865], [3.146, 3.643, 0.673], [1.608, 4.572, 6.466], [1.585, 4.468, 8.328], [3.17, 3.657, 9.046], [3.188, 3.68, 5.795], [0.042, 1.847, 11.656], [-0.034, 1.714, 13.759], [1.595, 0.897, 14.293], [1.748, 0.907, 10.882], [-1.584, 4.615, 11.568], [-1.727, 4.636, 13.524], [-0.018, 3.715, 14.301], [0.056, 3.811, 10.898], [3.175, 1.836, 11.684], [3.202, 1.856, 13.624], [4.759, 0.895, 14.272], [4.649, 0.858, 11.148], [1.6, 4.597, 11.653], [1.705, 4.654, 13.556], [3.175, 3.687, 14.22], [3.146, 3.643, 11.029], [-0.0, 1.834, 16.839], [-0.0, 1.836, 18.995], [1.603, 0.891, 19.47], [1.574, 0.777, 16.0], [0.0, 1.843, 21.922], [-0.0, 1.852, 23.838], [1.583, 0.904, 24.409], [1.594, 0.895, 21.38], [-1.572, 4.61, 16.731], [-1.461, 4.681, 18.664], [-0.0, 3.717, 19.399], [0.0, 3.8, 16.091], [-1.576, 4.587, 21.991], [-1.58, 4.581, 23.865], [0.0, 3.685, 24.455], [0.0, 3.694, 21.325], [3.182, 1.816, 16.784], [3.182, 1.692, 18.916], [4.761, 0.891, 19.47], [4.79, 0.777, 16.0], [3.182, 1.82, 21.985], [3.182, 1.837, 23.887], [4.781, 0.904, 24.409], [4.77, 0.895, 21.38], [1.572, 4.61, 16.731], [1.461, 4.681, 18.664], [3.182, 3.719, 19.41], [3.182, 3.816, 16.122], [1.576, 4.587, 21.991], [1.58, 4.581, 23.865], [3.182, 3.694, 24.449], [3.182, 3.674, 21.538], [-0.0, 1.834, 27.1], [-0.0, 1.836, 29.255], [1.603, 0.891, 29.731], [1.574, 0.777, 26.26], [-1.572, 4.61, 26.992], [-1.461, 4.681, 28.925], [-0.0, 3.717, 29.66], [0.0, 3.8, 26.352], [3.182, 1.816, 27.045], [3.182, 1.692, 29.177], [4.761, 0.891, 29.731], [4.79, 0.777, 26.26], [1.572, 4.61, 26.992], [1.461, 4.681, 28.925], [3.182, 3.719, 29.671], [3.182, 3.816, 26.383]]}, "superlattice_after_relaxing": {"cell_A": [[6.364, 0.0, 0.0], [-3.182, 5.511, 0.0], [0.0, 0.0, 30.924]], "symbols": ["In", "N", "Ga", "N", "Al", "N", "Al", "N", "Ga", "N", "In", "N", "Al", "N", "Al", "N", "Al", "N", "Al", "N", "Al", "N", "In", "N", "Al", "N", "Al", "N", "Al", "N", "Ga", "N", "In", "N", "Ga", "N", "Ga", "N", "In", "N", "Al", "N", "Al", "N", "Al", "N", "Al", "N", "In", "N", "Al", "N", "Al", "N", "Al", "N", "Al", "N", "Al", "N", "Al", "N", "Al", "N", "In", "N", "Al", "N", "Al", "N", "Al", "N", "Al", "N", "In", "N", "Al", "N", "Al", "N", "In", "N", "Al", "N", "Al", "N", "Al", "N", "In", "N", "Al", "N", "Al", "N", "In", "N"], "positions_A": [[-0.001, 1.837, 1.263], [-0.039, 1.707, 3.378], [1.596, 0.906, 3.938], [1.733, 0.874, 0.619], [0.009, 1.825, 6.481], [0.118, 1.893, 8.368], [1.615, 0.929, 8.956], [1.588, 0.902, 5.891], [-1.586, 4.611, 1.326], [-1.714, 4.633, 3.246], [-0.001, 3.696, 3.953], [0.044, 3.833, 0.607], [-1.619, 4.591, 6.489], [-1.577, 4.614, 8.386], [0.017, 3.689, 8.933], [-0.016, 3.675, 6.054], [3.191, 1.798, 1.342], [3.221, 1.839, 3.279], [4.766, 0.902, 3.944], [4.642, 0.83, 0.634], [3.165, 1.852, 6.4], [3.056, 1.887, 8.26], [4.74, 0.918, 9.008], [4.766, 0.908, 5.864], [1.588, 4.619, 1.343], [1.7, 4.677, 3.229], [3.173, 3.682, 3.862], [3.14, 3.641, 0.865], [1.609, 4.575, 6.452], [1.587, 4.473, 8.303], [3.173, 3.66, 9.003], [3.182, 3.678, 5.786], [0.046, 1.863, 11.591], [-0.03, 1.731, 13.691], [1.599, 0.886, 14.175], [1.752, 0.908, 10.843], [-1.582, 4.61, 11.508], [-1.718, 4.617, 13.453], [-0.004, 3.728, 14.258], [0.056, 3.819, 10.836], [3.177, 1.847, 11.63], [3.204, 1.873, 13.563], [4.763, 0.873, 14.131], [4.651, 0.863, 11.111], [1.604, 4.591, 11.579], [1.709, 4.631, 13.46], [3.176, 3.706, 14.165], [3.151, 3.645, 10.968], [-0.022, 1.748, 16.881], [-0.003, 1.831, 19.038], [1.598, 0.898, 19.519], [1.6, 0.731, 16.084], [0.001, 1.853, 21.947], [0.002, 1.862, 23.848], [1.58, 0.911, 24.416], [1.597, 0.906, 21.415], [-1.592, 4.588, 16.85], [-1.483, 4.685, 18.751], [0.0, 3.718, 19.427], [-0.005, 3.77, 16.368], [-1.571, 4.594, 22.012], [-1.575, 4.591, 23.874], [0.0, 3.693, 24.462], [0.002, 3.699, 21.347], [3.192, 1.813, 16.823], [3.184, 1.688, 18.951], [4.764, 0.899, 19.525], [4.751, 0.722, 15.995], [3.182, 1.825, 22.022], [3.182, 1.844, 23.908], [4.785, 0.911, 24.412], [4.768, 0.905, 21.42], [1.586, 4.597, 16.827], [1.48, 4.694, 18.736], [3.176, 3.705, 19.479], [3.182, 3.81, 16.13], [1.573, 4.593, 22.016], [1.577, 4.59, 23.876], [3.184, 3.707, 24.444], [3.182, 3.678, 21.586], [-0.0, 1.844, 27.101], [-0.001, 1.844, 29.259], [1.63, 0.893, 29.67], [1.567, 0.785, 26.257], [-1.575, 4.616, 26.976], [-1.47, 4.677, 28.896], [0.006, 3.746, 29.625], [-0.0, 3.806, 26.346], [3.185, 1.834, 26.994], [3.186, 1.711, 29.102], [4.736, 0.886, 29.678], [4.8, 0.785, 26.251], [1.577, 4.617, 26.968], [1.47, 4.681, 28.882], [3.177, 3.717, 29.661], [3.184, 3.833, 26.359]]}, "run_times": ["r²SCAN+rVV10 relaxation of the 32-atom cell in our DFT code, 2 runs (32 atoms): 11 to 18 s each on 16 vCPUs (AMD EPYC).", "HSE06 levels of the 32-atom cell in our DFT code, 2 runs (32 atoms): 21 to 25 s each on 16 vCPUs (AMD EPYC).", "r²SCAN+rVV10 relaxation of a random cell of 256 atoms in our DFT code, 24 runs (256 atoms): 112 to 418 s each on 32 vCPUs (AMD EPYC, Intel Xeon).", "HSE06 levels of a random cell of 256 atoms in our DFT code, 24 runs (256 atoms): 11 to 21 s each on one H200."]}